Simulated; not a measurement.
{"property": "capture of carriers at a defect's level", "host": "SiGe, ordered as zinc blende (the real alloy is random)", "formula": "SiGe", "space_group": "F-43m", "defect": "an interstitial B", "symbol": "B_i", "level": "(+1/0)", "method": "Every value is calculated by DFT, and not measured, in our plane-wave PAW DFT code. Each is under its method's name: the screened hybrid HSE06; DD-r²SCAN, which is r²SCAN with a share of 1/ε∞ = 0.081 of unscreened exact exchange; the middle-range hybrid HISS; or plain r²SCAN, whose gap is too narrow. The cell has 216 sites, on r²SCAN's lattice, with a shifted 2×2×2 k-mesh and smooth cutoffs centred on 360 eV (HSE06 and HISS) and 390 eV (DD-r²SCAN and r²SCAN). The defect's runs and the band edges take large frozen cores for Ge. Each charge's start came from a search of many sites, shapes and spins in r²SCAN and HSE06. HSE06 relaxed those starts. To find two states that a downhill path joins, one charge's structure is then given the other charge and relaxed. Each method relaxed both states at those spins, and followed each along the line through the minima, with closed shells kept unpolarised. Lower electronic states were searched for at both minima's structures, and not at the other points. The points take a looser SCF tolerance than the default, which moved a test's energy by under 0.2 meV. Where the carrier leaves its orbital on the defect, the difference of the two curves is extended as a straight line. Levels have Kumagai and Oba's correction (Phys. Rev. B 89, 195205), and count from that method's own band edges. Cross-sections follow Alkauskas, Yan and Van de Walle (Phys. Rev. B 90, 075202), on each method's anharmonic curves. All take HSE06's electron–phonon coupling with the bands within 26 meV of the edge, uncorrected for the cell's charge, and a point charge's Sommerfeld factor at HSE06's harmonic mean mass. That analysis is by our own code. There is no spin–orbit coupling, dispersion term, vibrational entropy or narrowing of the gap by vibrations.", "lab_check": {"result": "This kind missed most of the marks that were set before it was compared with measurements. Only its levels passed. The figures are HSE06's, mostly for Si, Ge and GaN, and no gate oxide or silicon nitride was checked.", "levels": "Passed in HSE06 and DD-r²SCAN, and missed in the other two. 55 of 57 were found, and missed by 0.13 eV on average (10% of the gap), and by up to 0.67. DD-r²SCAN's missed by 0.13, HISS's by 0.18 and r²SCAN's by 0.28. Differences within a host missed by 0.14 eV, which is 90% of their mean size, though those over 0.2 eV had the right sign in 93% of pairs. The only three in oxides (Ga₂O₃ and ZnO) were all about 0.4 eV too shallow (34 to 71% of their depth). HSE06's gaps of GaN and AlN are 8% too narrow, and the other hybrids' 5 to 16% too wide. Oxides' gaps may be further off.", "relaxation_energies": "Missed. 20 were too large by 0.17 eV on average (53% of the measured mean), as an offset and not a factor, and the other hybrids' were larger still. In GaN about 0.07 eV of that comes from how the measured ones are defined. Changes within a host were good to 28%, and those over 0.1 eV had the right sign in 96% of pairs. Ten phonon energies were 37% too low, largely as they leave out the ions beyond the cell.", "light": "Missed. All 16 energies were too low, by 0.45 eV on average (17%; DD-r²SCAN's missed by 12% and HISS's by 11%) and by up to 1.3 in ZnO, though changes over 0.2 eV within a host all had the right sign. Ten widths in GaN were within 11% on average, but their order was unreliable.", "cross_sections": "Missed badly. 30 of 44 got a value. The 16 that release under three times their relaxation energy were off by a median factor of 10, and by up to 10⁵. The other 14 were off by a median factor of about 6,000, and by up to 10¹⁰ or more, nearly all too low, as were all 7 at attractive centres.", "barriers": "Missed. The cross-sections' own had a value for only 11, which missed by 0.02 eV on average, or as much as their size. Of the 16 classical barriers on the curves, 8 were under 0.1 eV, and the rest were 0.12 to 2.3 eV. So a high barrier or a small cross-section here doesn't show that the real capture is slow."}, "known_error": "A random sample, of 69 levels of 25 defects, was repeated in HSE06 in a cell about twice as large, at one k-point. In gaps over 2 eV the levels moved by 0.3% of the gap on average, the relaxation energies by 1.5% of their mean and the barriers by 5% of theirs. In narrower gaps those were 1.3%, 7% and 27%, the last mostly in a few cases. Cross-sections typically moved under twofold, but at worst by over 10⁵ (in Ge). By the later, fuller set of those repeats, about one in nine distances between the minima, and one in seven Huang–Rhys factors, moved by 10% or more. Searching 26 crossings in all coordinates changed their barriers by about 20% of their mean, and lowered 5 by over 0.1 eV. In a small cell, VASP's HSE06 repeated 172 sums of the two relaxation energies to 0.3% of their mean in the wider gaps, and to 0.5% in the narrower. In one more it ended in another electronic state, and was 55% higher. A barrier that rests on an extended curve is rough. Searching 47 defects again, with three times the random moves, found a state that was over 0.1 eV lower at 5 of their 154 stable charges (3%), all in oxides.", "definitions": "Q is the mass-weighted distance along the straight line from the higher charge's minimum (x = 0) to the lower's (x = 1). A charge's relaxation energy is its energy at the other's structure above its own minimum. Its phonon energy is from the cell's curvature along Q about that minimum, and its Huang–Rhys factor counts the phonons in its relaxation. A barrier on the curves is the least classical energy at which the two states meet, with the carrier at its band's edge. Tunnelling or a crossing off the line can make a real activation energy far lower, and a repulsive centre's field adds to it. Marcus's is (released − λ)²/4λ, for the mean relaxation energy λ, where the two are within twofold. A capture is inverted if it releases more than the final charge's relaxation energy. Light's energies are vertical ones, between the level and that band's edge. They're given where they lie in the gap and both charges keep the carrier on the defect, and don't show that it glows. A width is at half height, for a Gaussian. It takes one vibration along the line for all those in the cell, and so is narrower than they would give wherever soft and stiff ones both take part. A cross-section is for direct capture by many phonons alone, into one final structure, and is the coefficient over √(3kT/m), with the density-of-states mass. It leaves out capture through excited or hydrogen-like states, other vibrations, Auger capture and light, so a real one can be far larger. The carrier is taken to be in its band, though many oxides trap holes by themselves. A host's atom between the sites, with an empty site beside it, has sometimes just swung aside by about 1 Å, with its bonds whole. A small v is a vacancy.", "notes_with_values_in_HSE06_unless_they_name_another_method": ["Some of these results are doubtful; see the notes after them."], "band_gap_eV": {"HSE06": 1.09, "DD-r²SCAN": 1.1, "HISS": 1.35, "r²SCAN": 0.77}, "level_above_valence_band_eV": {"HSE06": 1.04, "DD-r²SCAN": 0.73, "HISS": 0.77, "r²SCAN": 0.77}, "distance_between_the_minima_u½Å": {"HSE06": 1.9, "DD-r²SCAN": 5.87, "HISS": 9.53, "r²SCAN": 1.86}, "longest_move_of_an_atom_Å": {"HSE06": 0.23, "DD-r²SCAN": 0.56, "HISS": 1.1, "r²SCAN": 0.23}, "states": [{"charge": 1, "net_spin_μB": 0, "structure_in_HSE06": "One Si lies between the sites, with 1 B at 2.01 Å, 3 Si at 2.57 Å and 6 Ge at 2.57 to 3.08 Å. One B lies on a 4-fold site of Si, with 1 Si at 2.01 Å and 4 Ge at 2.14 to 2.33 Å. Those two atoms are 2.01 Å apart.", "relaxation_energy_eV": {"HSE06": 0.2, "DD-r²SCAN": 0.62, "HISS": 0.47, "r²SCAN": 0.18}, "phonon_energy_meV": {"HSE06": 22, "DD-r²SCAN": 20, "HISS": 22, "r²SCAN": 21}, "Huang_Rhys_factor": {"HSE06": 9.3, "DD-r²SCAN": 32.0, "HISS": 22.0, "r²SCAN": 8.5}}, {"charge": 0, "net_spin_μB": 1, "structure_in_HSE06": "One Si lies between the sites, with 1 B at 2.01 Å, 4 Ge at 2.47 to 2.98 Å and 3 Si at 2.55 to 2.69 Å. One B lies on a 4-fold site of Si, with 1 Si at 2.01 Å and 4 Ge at 2.12 to 2.44 Å. Those two atoms are 2.01 Å apart.", "relaxation_is_a_rough_one_from_an_extended_curve_in": "HSE06, DD-r²SCAN, HISS and r²SCAN", "relaxation_energy_eV": {"HSE06": 0.13, "DD-r²SCAN": 0.61, "HISS": 0.8, "r²SCAN": 0.1}, "phonon_energy_meV": {"HSE06": 17, "DD-r²SCAN": 17, "HISS": 21, "r²SCAN": 16}, "Huang_Rhys_factor": {"HSE06": 7.4, "DD-r²SCAN": 36.0, "HISS": 38.0, "r²SCAN": 6.4}}], "electron_capture": {"reaction": "B_i(+1) + e⁻ → B_i(0)", "centre": "attractive", "energy_released_eV": {"HSE06": 0.05, "DD-r²SCAN": 0.36, "HISS": 0.58, "r²SCAN": 0.0}, "barrier_rests_on_an_extended_curve_in": "HSE06, DD-r²SCAN, HISS and r²SCAN", "barrier_on_the_curves_eV": {"HSE06": 0.01, "DD-r²SCAN": 0.05, "HISS": 0.05, "r²SCAN": 0.03}, "Marcus's_barrier_eV": {"HSE06": 0.02, "DD-r²SCAN": 0.03, "HISS": 0.0, "r²SCAN": 0.03}, "absorbed_light_that_frees_the_carrier_eV": {"HSE06": 0.25, "DD-r²SCAN": 0.98, "HISS": 1.05, "r²SCAN": 0.18}, "doubts_on_the_cross_section": "A value over 1.3e-13 cm² passes what s-wave scattering allows at 300 K, so it only shows that the capture is very fast.", "direct_multiphonon_cross_section_at_300_K_cm²": {"HSE06": 3.5e-13, "r²SCAN": 1.7e-13}, "in_HSE06": {"coupling_eV_per_u½Å": 0.065, "coupling_taken_at": "B_i(0)", "Sommerfeld_factor_at_300_K": 6.7, "coefficient_at_300_K_cm³_per_s": 7.2e-06, "cross_section_cm²": {"150 K": 6.4e-13, "450 K": 2.3e-13}, "its_activation_energy_near_300_K_eV": -0.03}}, "hole_capture": {"reaction": "B_i(0) + h⁺ → B_i(+1)", "centre": "neutral", "energy_released_eV": {"HSE06": 1.04, "DD-r²SCAN": 0.73, "HISS": 0.77, "r²SCAN": 0.77}, "barrier_on_the_curves_eV": {"HSE06": 0.75, "DD-r²SCAN": 0.02, "HISS": "not found, as the level stops moving", "r²SCAN": 0.33}, "Marcus's_barrier_eV": {"HSE06": 1.16, "DD-r²SCAN": 0.01, "HISS": 0.01, "r²SCAN": 0.71}, "emitted_light_eV": {"HSE06": 0.84, "DD-r²SCAN": 0.11, "HISS": 0.3, "r²SCAN": 0.59}, "its_width_at_0_K_eV": {"HSE06": 0.17, "r²SCAN": 0.17}, "doubts_on_the_cross_section": "In HSE06 the capture releases over three times its relaxation energy, where one vibration gives far too little, and other routes usually take over.", "direct_multiphonon_cross_section_at_300_K_cm²": {"HSE06": 1.3e-23, "r²SCAN": 1.5e-19}, "in_HSE06": {"coupling_eV_per_u½Å": 0.01, "coupling_taken_at": "B_i(0)", "Sommerfeld_factor_at_300_K": 1.0, "coefficient_at_300_K_cm³_per_s": 2.2e-16, "cross_section_cm²": {"150 K": "under 1e-24", "450 K": 1e-21}, "its_activation_energy_near_300_K_eV": 0.29}}, "agreement_between_methods": {"the_level_lies": {"in the gap's upper half": "HSE06, DD-r²SCAN, HISS and r²SCAN"}, "the_lower_barrier_on_the_curves_is": {"the electron's": "HSE06 and r²SCAN", "neither, within 0.05 eV or both too high": "DD-r²SCAN"}, "the_electron's_capture_is": {"not inverted": "HSE06, DD-r²SCAN, HISS and r²SCAN"}, "the_hole's_capture_is": {"inverted": "HSE06, DD-r²SCAN, HISS and r²SCAN"}, "range_of_λ_among_the_hybrids_as_percent_of_its_mean": 99}, "atoms_in_HSE06": {"orbital_that_takes_the_carrier": "By Löwdin's projections at x = 0.5 and one k-point, which can make like atoms differ, it has 18% on Si1 (mostly p) and 6% on Ge4 (mostly s), and 19% on the half of the atoms that is furthest from the defect.", "bonds_and_near_distances_that_change_most_Å_from_+1_to_0": ["Si1–Ge4 2.575 → 2.740", "Ge4–B1 2.331 → 2.202", "Si1–Si4 2.575 → 2.694", "Ge2–B1 2.331 → 2.444", "Ge3–B1 2.331 → 2.444", "Si1–Ge3 2.575 → 2.470"], "columns": "atom | place at x = 0, in Å from the defect's middle | move to x = 1, in Å | moments at x = 0 and 1, in μB", "nearest_atoms": ["B1 | -0.58 0.58 0.58 | 0.03 -0.03 0.12 | 0.00 0.04", "Si1 | 0.58 -0.58 -0.58 | -0.13 0.13 -0.14 | 0.00 0.18", "Ge1 | -1.82 1.82 1.82 | 0.00 0.00 0.00 | 0.00 0.01", "Ge2 | -1.98 -0.73 -0.73 | -0.01 -0.03 -0.03 | 0.00 0.04", "Ge3 | 0.73 1.98 -0.73 | 0.03 0.01 -0.03 | 0.00 0.04", "Ge4 | 0.73 -0.73 1.98 | -0.02 0.03 0.01 | 0.00 0.05", "Si2 | -0.57 -2.21 -2.21 | -0.01 -0.01 -0.03 | 0.00 0.03", "Si3 | 2.21 0.57 -2.21 | 0.01 0.01 -0.03 | 0.00 0.03", "Si4 | 2.21 -2.21 0.57 | -0.08 0.08 -0.02 | 0.00 0.02", "Ge5 | 0.83 -0.83 -3.65 | 0.01 -0.01 -0.01 | 0.00 0.03", "Ge6 | 0.83 -3.65 -0.83 | -0.01 0.02 0.00 | 0.00 0.01", "Ge7 | 3.65 -0.83 -0.83 | -0.02 0.01 0.00 | 0.00 0.01"]}, "curves_in_HSE06": {"columns": "x | Q in u½Å | the cell's energy in eV above its own minimum, of B_i(+1) | of B_i(0). Brackets mark a point that the curve leaves out, as one charge's electrons are changing their state there or before it, and a dash one that wasn't obtained.", "points": ["-3.34 | -6.34 | 2.624 | –", "-2.51 | -4.76 | 1.416 | –", "-1.68 | -3.19 | 0.613 | –", "-0.83 | -1.58 | 0.145 | (0.121)", "0.00 | 0.00 | 0.000 | (0.088)", "0.25 | 0.47 | 0.013 | (0.057)", "0.50 | 0.95 | 0.051 | 0.028", "0.75 | 1.42 | 0.114 | 0.008", "1.00 | 1.90 | 0.202 | 0.000", "2.10 | 3.98 | 0.891 | 0.203", "2.82 | 5.36 | 1.630 | 0.638", "3.58 | 6.80 | 2.656 | 1.417", "4.37 | 8.30 | (3.850) | 2.536"]}, "host_crystal": {"primitive_cell_Å": ["2.7734 -2.7734 0.0000", "-2.7734 0.0000 -2.7734", "2.7734 2.7734 0.0000"], "supercell_matrix": [[3, 6, 3], [3, 0, 3], [3, 0, -3]], "nearest_image_Å": 16.6, "means_over_directions_in_HSE06": {"optical_permittivity": 12.37, "static_permittivity": 12.4}, "masses_of_one_band_and_valley_in_HSE06": {"electron": {"density_of_states": 0.33, "harmonic_mean": 0.26}, "hole": {"density_of_states": 0.46, "harmonic_mean": 0.16}}}, "notes_on_the_results": {"notes_with_values_in_HSE06_unless_they_name_another_method": ["In B_i(+1) the added B has taken a site of Si, and the atom between the sites is the Si that it ousted.", "This B_i(0) lies 0.33 eV above the lowest that was found at that charge, and so is metastable. The level between the two charges' lowest states is at 0.71 eV from the valence band's edge.", "In B_i(0) the added B has taken a site of Si, and the atom between the sites is the Si that it ousted.", "B_i(0) is never the lowest charge (a negative U), by at least 0.05 eV: +1 and -1 are equal at 0.67 eV from the valence band's edge.", "In DD-r²SCAN and HISS an atom ended over 0.25 Å from its start, so the values are for another structure than HSE06's.", "In HISS the level stops moving along the line before it reaches the valence band. An excited state, which an extended curve may follow, or other motions could still take it there, so this doesn't show that holes are captured slowly.", "In HISS a curve has a hump between the minima, so the straight line is a poor path, and its barriers, phonon energies and cross-sections may be far off."]}, "run_times": ["HSE06 relaxation and search for lower electronic states in our DFT code, 4 runs (217 atoms): 34 to 62 s each on one H100.", "HSE06 in our DFT code: both charges' relaxations, the points of both curves, and the searches for lower electronic states (217 atoms): 477 s on one H100.", "HSE06 relaxation of the perfect supercell, and band edges in the primitive cell, in our DFT code (216 atoms): 20 s on one H200.", "HSE06 electron–phonon couplings with the band edges in our DFT code (217 atoms): 220 s on one H100.", "DD-r²SCAN in our DFT code: both charges' relaxations, the points of both curves, and the searches for lower electronic states (217 atoms): 719 s on one H100.", "DD-r²SCAN relaxation of the perfect supercell, and band edges in the primitive cell, in our DFT code (216 atoms): 28 s on one H200.", "HISS in our DFT code: both charges' relaxations, the points of both curves, and the searches for lower electronic states (217 atoms): 766 s on one H100.", "HISS relaxation of the perfect supercell, and band edges in the primitive cell, in our DFT code (216 atoms): 24 s on one H200.", "r²SCAN in our DFT code: both charges' relaxations, the points of both curves, and the searches for lower electronic states (217 atoms): 3,863 s on 32 vCPUs (Intel Xeon).", "r²SCAN relaxation of the perfect supercell, and band edges in the primitive cell, in our DFT code (216 atoms): 45 s on 32 vCPUs (AMD EPYC)."]}